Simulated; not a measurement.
{"material": "amorphous C₅₄Si₃₈H₈ at 2.134 g/cm³", "family": "covalent amorphous films", "design": {"base": "C", "second": "H", "second_percent": 8, "third": "Si", "third_percent": 38, "fourth": null, "fourth_percent": 0, "packing": 82}, "nominal_atomic_percent": {"C": 54.0, "H": 8.0, "Si": 38.0}, "method": "One cell of this glass, which learned potentials quenched from the melt and DFT then relaxed. One cell's values scatter about the glass's. Springs hindered gas molecules from forming while it was hot, and where there is Si they also hinder any O from bonding to C or H. The density is an input. So fast a quench leaves far more dangling bonds than a real film has, and the composition may really crystallise or unmix. VASP then calculated the cells in r²SCAN+rVV10 at one k-point, without spin. A cell counts as relaxed if no force is over 0.15 eV/Å. A learned potential proposes how the ions follow a strain or a field, and directions in which it slides are pinned. That can leave one cell's modulus a fifth too high. The moduli are Voigt's averages, an upper bound. Neighbours are counted within 0.4 Å of the sum of their covalent radii but not across four-membered rings, and their means are over the atoms other than hydrogen. The mean bond length averages each kind of bond's median, and leaves out bonds to hydrogen. The formation energy is from the elements' crystals and molecules, whose runs had their own cutoff and k-meshes, with no correction. The electrons' responses are plain r²SCAN's. The spectrum is of independent electrons on a finer mesh, with the empty bands raised by HSE06's shift. The index is at 633 nm, from ε∞ in a finite field, with that spectrum's dispersion. A defect's absorption can pull a cell's index below √ε∞.", "check_against_measurements": {"summary": "Against measurements on deposited films, at their measured densities, this method's mean error, and its root-mean-square error in a change, were: Young's modulus 15% high and 31% (9 cases, and 4 with no value); index 31% high and 76% (10 cases, and 7 with no value); dielectric constant κ 4% low and 23% (13 cases, and 1 with no value). Over amorphous materials of all sorts, they were 1% high and 2% for 50 bond lengths, and 1% high and 13% for 53 coordination numbers. The index did no better than predicting no change. No formation energy or thermal conductivity was compared.", "properties": {"Young's modulus": {"bar": "missed, with an error in a change of 31%, against a bar of 22% and 143% for predicting no change", "least_change_taken_as_resolved": "37%"}, "dielectric constant κ": {"bar": "missed, with an error in a change of 23%, against a bar of 15% and 40% for predicting no change", "least_change_taken_as_resolved": "27%"}, "mean bond length": {"bar": "missed, with an error in a change of 2.7% among films, against a bar of 2% and 22% for predicting no change", "least_change_taken_as_resolved": "4%"}, "mean coordination number": {"bar": "missed, with an error in a change of 13% (15% among films), against a bar of 10% and 69% for predicting no change", "least_change_taken_as_resolved": "17%"}}, "failed": {"refractive index": "an error in a change of 76%, against a bar of 3.5% and 18% for predicting no change"}}, "atoms_in_the_cell": {"C": 58, "H": 10, "Si": 41}, "density_g_per_cm3": 2.134, "youngs_modulus_gpa": 161.865, "mean_coordination": 3.697, "mean_bond_length_angstrom": 1.884, "formation_energy_ev_per_atom": 0.369, "pressure_gpa": -11.128, "bulk_modulus_gpa": 74.033, "shear_modulus_gpa": 71.269, "electronic_dielectric_constant": 6.65, "hse06_gap_between_levels_at_gamma_ev": 1.547, "failures": [], "structure_from_the_learned_potential": {"cubic_cell_side_angstrom": 11.308, "positions_angstrom": {"C": [[1.351, 3.37, 7.386], [0.815, 8.558, 8.005], [10.396, 0.904, 8.256], [1.751, 0.176, 7.329], [2.857, 9.318, 4.012], [2.281, 4.319, 9.952], [0.558, 2.717, 4.664], [5.682, 11.136, 3.413], [4.773, 6.154, 10.335], [6.052, 1.702, 5.991], [4.398, 4.27, 7.697], [5.169, 4.782, 4.631], [5.541, 5.676, 1.902], [10.421, 5.085, 1.285], [9.951, 10.861, 7.472], [0.168, 10.307, 10.952], [8.426, 10.772, 1.844], [0.631, 4.717, 7.529], [2.037, 8.541, 2.978], [2.526, 5.266, 5.377], [2.097, 10.431, 1.273], [6.542, 7.564, 4.268], [11.297, 1.697, 5.376], [8.851, 10.845, 4.435], [0.382, 7.491, 10.854], [9.568, 1.497, 11.171], [4.444, 3.251, 0.192], [4.161, 8.955, 4.402], [2.18, 3.11, 2.299], [2.405, 5.572, 1.285], [5.938, 2.58, 2.812], [7.638, 3.854, 0.781], [7.59, 7.039, 0.215], [2.025, 10.574, 4.436], [6.436, 9.972, 6.319], [2.634, 4.45, 2.27], [4.603, 8.48, 1.342], [2.877, 1.782, 2.375], [7.058, 8.528, 3.461], [10.181, 8.264, 2.609], [11.199, 0.865, 2.626], [3.975, 1.694, 8.809], [7.527, 1.459, 6.442], [11.113, 6.741, 4.736], [10.367, 3.898, 2.041], [4.942, 6.961, 6.987], [8.271, 5.454, 3.038], [7.403, 2.22, 3.102], [0.36, 5.285, 8.765], [4.568, 0.514, 0.436], [1.038, 4.867, 10.007], [1.308, 11.043, 0.169], [3.041, 9.801, 9.878], [3.484, 2.27, 5.549], [1.481, 9.23, 1.814], [1.628, 0.925, 10.702], [0.56, 10.079, 4.917], [1.37, 7.378, 7.48]], "H": [[9.639, 10.133, 8.231], [7.843, 10.621, 0.933], [2.134, 6.889, 8.092], [6.13, 10.109, 7.369], [9.558, 1.606, 8.33], [7.991, 7.968, 0.624], [8.224, 2.131, 5.928], [7.62, 1.698, 7.507], [3.682, 9.178, 9.236], [7.81, 7.037, 10.449]], "Si": [[2.687, 0.279, 9.049], [4.835, 1.135, 2.299], [0.71, 5.77, 0.325], [4.288, 5.409, 6.191], [2.044, 3.466, 5.618], [2.906, 3.431, 8.505], [3.533, 5.352, 3.731], [0.345, 2.767, 2.77], [3.816, 10.043, 0.351], [6.422, 5.803, 3.549], [5.662, 6.899, 0.5], [5.785, 3.903, 1.416], [0.495, 1.654, 7.206], [10.885, 0.723, 10.132], [9.816, 0.591, 1.396], [4.693, 2.389, 7.139], [7.959, 2.408, 10.992], [4.929, 5.969, 8.548], [11.209, 8.74, 0.914], [1.777, 0.289, 2.741], [8.512, 3.584, 2.514], [10.639, 0.196, 4.37], [3.616, 4.892, 11.076], [3.273, 7.159, 2.24], [10.839, 7.045, 9.094], [5.37, 9.287, 2.977], [2.996, 0.38, 5.771], [3.101, 1.821, 0.47], [5.325, 11.249, 5.396], [8.712, 9.401, 3.084], [5.215, 1.837, 10.449], [0.93, 6.074, 6.081], [9.896, 6.462, 3.414], [0.294, 8.353, 3.964], [7.56, 0.425, 3.279], [5.212, 2.873, 4.627], [8.441, 5.568, 1.073], [0.377, 10.105, 6.885], [8.236, 10.959, 6.21], [5.489, 8.282, 5.787], [1.264, 8.972, 9.855]]}}, "structure_relaxed_by_dft": {"cubic_cell_side_angstrom": 11.308, "positions_angstrom": {"C": [[1.425, 3.387, 7.286], [0.826, 8.609, 7.982], [10.39, 0.961, 8.25], [1.753, 0.21, 7.341], [2.856, 9.342, 4.079], [2.271, 4.322, 9.924], [0.574, 2.704, 4.576], [5.633, 11.125, 3.402], [4.734, 6.17, 10.403], [6.109, 1.667, 6.004], [4.445, 4.271, 7.707], [5.34, 4.678, 4.701], [5.344, 5.737, 2.194], [10.391, 5.051, 1.118], [9.963, 10.892, 7.484], [0.17, 10.343, 10.952], [8.421, 10.58, 1.79], [0.716, 4.754, 7.411], [2.04, 8.517, 3.109], [2.685, 5.303, 5.218], [2.111, 10.412, 1.264], [6.552, 7.504, 4.421], [11.284, 1.718, 5.327], [8.814, 10.8, 4.395], [0.322, 7.495, 10.774], [9.503, 1.439, 11.287], [4.406, 3.282, 0.239], [4.148, 8.951, 4.476], [2.107, 3.15, 2.265], [2.35, 5.627, 1.268], [5.928, 2.539, 2.776], [7.529, 4.037, 0.814], [7.46, 7.123, 0.361], [2.025, 10.587, 4.482], [6.463, 9.964, 6.355], [2.634, 4.448, 2.261], [4.559, 8.552, 1.329], [2.862, 1.783, 2.397], [7.006, 8.486, 3.544], [10.228, 8.22, 2.639], [11.204, 0.793, 2.6], [3.973, 1.726, 8.83], [7.576, 1.431, 6.462], [11.173, 6.767, 4.799], [10.338, 3.897, 1.898], [4.965, 6.932, 7.024], [8.356, 5.48, 3.066], [7.431, 2.047, 2.56], [0.401, 5.302, 8.639], [4.552, 0.552, 0.461], [1.025, 4.888, 9.914], [1.338, 11.05, 0.18], [3.025, 9.831, 9.868], [3.571, 2.26, 5.51], [1.604, 9.038, 1.668], [1.638, 0.969, 10.746], [0.539, 10.107, 4.929], [1.438, 7.425, 7.518]], "H": [[9.651, 10.162, 8.251], [7.89, 10.391, 0.85], [2.167, 6.958, 8.193], [6.163, 10.153, 7.406], [9.545, 1.662, 8.305], [7.83, 8.079, 0.748], [8.284, 2.132, 5.994], [7.648, 1.634, 7.541], [3.654, 9.215, 9.205], [7.619, 7.135, 10.579]], "Si": [[2.676, 0.308, 9.06], [4.776, 1.13, 2.323], [0.667, 5.771, 0.231], [4.365, 5.382, 6.173], [2.118, 3.462, 5.495], [2.93, 3.426, 8.475], [3.905, 5.16, 3.504], [0.321, 2.734, 2.666], [3.82, 10.116, 0.337], [6.577, 5.792, 3.714], [5.532, 6.949, 0.636], [5.712, 3.945, 1.498], [0.517, 1.692, 7.17], [10.832, 0.792, 10.159], [9.863, 0.373, 1.371], [4.744, 2.4, 7.143], [7.819, 2.236, 0.299], [4.915, 5.96, 8.593], [11.228, 8.666, 0.908], [1.787, 0.271, 2.75], [8.488, 3.641, 2.428], [10.61, 0.192, 4.347], [3.567, 4.889, 11.083], [2.884, 7.546, 1.78], [10.756, 7.044, 8.992], [5.321, 9.272, 3.061], [3.01, 0.394, 5.79], [3.092, 1.841, 0.513], [5.339, 11.227, 5.407], [8.686, 9.261, 3.08], [5.247, 1.875, 10.532], [1.085, 6.105, 6.043], [9.909, 6.516, 3.561], [0.329, 8.376, 3.985], [7.525, 0.276, 3.139], [5.339, 2.802, 4.646], [8.426, 5.654, 1.064], [0.384, 10.149, 6.883], [8.243, 10.939, 6.208], [5.467, 8.302, 5.819], [1.246, 8.984, 9.867]]}}, "run_times": ["melt and quenches on learned NEPs in LAMMPS, and an anneal on PET-MAD-S 1.6, 6 runs (104 to 109 atoms): 4,660 to 5,238 s each on 4 vCPUs (AMD EPYC).", "r²SCAN+rVV10 relaxation in VASP, 6 runs (104 to 109 atoms): 551 to 1,712 s each on 16 vCPUs (AMD EPYC, Intel Xeon).", "r²SCAN response to a field in VASP, with no result, 2 runs: 116 to 117 s each on 16 vCPUs (AMD EPYC).", "r²SCAN+rVV10 elastic constants in VASP, 6 runs (104 to 109 atoms): 1,016 to 1,944 s each on 16 vCPUs (AMD EPYC).", "HSE06 levels in VASP, 4 runs (105 to 109 atoms): 116 to 176 s each on 16 vCPUs (AMD EPYC).", "r²SCAN optical spectrum in VASP, 4 runs (105 to 109 atoms): 286 to 774 s each on 16 vCPUs (AMD EPYC, Intel Xeon).", "r²SCAN response to a field in VASP, 2 runs (105 to 109 atoms): 2,015 to 3,706 s each on 16 vCPUs (AMD EPYC).", "r²SCAN response to a field in VASP (again, by damped steps, as the Born charges had missed their sum rule), with no result: 8,854 s on 16 vCPUs (AMD EPYC).", "r²SCAN+rVV10 force constants in VASP, 2 runs (105 to 109 atoms): 635 to 1,051 s each on 16 vCPUs (AMD EPYC).", "r²SCAN response to a field in VASP (again, by damped steps, as the Born charges had missed their sum rule) (109 atoms): 3,862 s on 16 vCPUs (AMD EPYC)."]}